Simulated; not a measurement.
{"formula": "C6H10N2O2", "space_group": "P-1", "property": "Bader charges", "method": {"name": "r²SCAN+rVV10, with Bader's analysis of the density", "program": "our DFT code", "known_error": "In our tests on over 100 crystals, our DFT code's and VASP's mean charges of an element differed by 0.01 e in the median, and by about 0.3 e at most, in perchlorates, where our DFT code's match a calculation with all the electrons."}, "notes": ["Sites are numbered by element in the order of the structure's list, and are given only where an element's atoms differ by 0.05 e or more.", "A Bader charge is not an oxidation state: in a salt it's usually smaller, and in an alloy it also counts how the atoms share the space.", "Our own script averages the atoms' charges, and gives any maximum of the density on a bond between two like atoms of a non-metal or metalloid to those atoms.", "The remaining notes are on the crystal's structure and ground state.", "In a crystal of molecules, the gap in r²SCAN+rVV10 was typically 35 to 45% narrower than by G₀W₀ in our tests."], "caution": "The crystal's structure or ground state is in some doubt; see the notes after the results.", "values": {"mean_charges_e": {"C": 0.63, "H": 0.14, "O": -1.27, "N": -1.32}, "charges_of_unlike_sites_e": {"C1": 0.02, "C2": 1.5, "C3": -0.01, "C4": 0.35, "C5": 0.35, "C6": 1.56, "H1": 0.04, "H2": 0.05, "H3": 0.13, "H4": 0.05, "H5": 0.02, "H6": 0.03, "H7": 0.04, "H8": 0.49, "H9": 0.51, "H10": 0.05, "N1": -1.28, "N2": -1.36}, "mean_basin_volumes_Å3": {"C": 7.3, "H": 5.4, "O": 16.9, "N": 13.6}}, "structure": {"cell": {"a": 6.287, "b": 6.438, "c": 8.113, "alpha": 80.55, "beta": 78.62, "gamma": 89.25}, "sites": [["C", "2i", 0.0195, 0.2358, 0.2026], ["C", "2i", 0.0594, 0.1246, 0.6633], ["C", "2i", 0.1572, 0.9361, 0.7554], ["C", "2i", 0.2298, 0.1158, 0.2158], ["C", "2i", 0.3031, 0.751, 0.3577], ["C", "2i", 0.3929, 0.6557, 0.1983], ["H", "2i", 0.0073, 0.6573, 0.7043], ["H", "2i", 0.0275, 0.329, 0.0769], ["H", "2i", 0.2148, 0.6234, 0.4509], ["H", "2i", 0.1969, 0.9806, 0.8707], ["H", "2i", 0.3201, 0.0871, 0.0916], ["H", "2i", 0.3092, 0.8935, 0.6787], ["H", "2i", 0.3379, 0.1972, 0.2753], ["H", "2i", 0.3228, 0.4098, 0.7201], ["H", "2i", 0.3551, 0.5137, 0.9043], ["H", "2i", 0.4352, 0.8074, 0.4096], ["O", "2i", 0.1554, 0.2903, 0.5894], ["O", "2i", 0.2848, 0.6593, 0.0862], ["N", "2i", 0.1542, 0.9156, 0.3231], ["N", "2i", 0.4152, 0.436, 0.8049]], "relaxed_in": "r²SCAN+rVV10", "starting_structure": "a measured one from the Crystallography Open Database"}, "ground_state": {"method": "r²SCAN+rVV10", "program": "our DFT code", "energy_above_hull_meV_per_atom": 115, "magnetic_order": "none"}, "notes_on_the_results": {"notes": ["The remaining notes are on the crystal's structure and ground state.", "Its volume ends 5% smaller than in the measured structure from which it began. The calculation leaves out thermal and zero-point expansion.", "Learned potentials relaxed some other structures of this formula and put them higher, and DFT didn't calculate them, so one may still be lower."]}, "run_times": {"this_property": ["Our DFT code, r²SCAN+rVV10 single point with Bader charges (40 atoms, 120 k-points): 17 s on 16 vCPUs (AMD EPYC)."]}}